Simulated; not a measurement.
{"formula": "YCoSi3", "space_group": "I4mm", "property": "Bader charges", "method": {"name": "r²SCAN, with Bader's analysis of the density", "program": "our DFT code", "known_error": "In our tests on over 100 crystals, our DFT code's and VASP's mean charges of an element differed by 0.01 e in the median, and by about 0.3 e at most, in perchlorates, where our DFT code's match a calculation with all the electrons."}, "notes": ["Sites are numbered by element in the order of the structure's list, and are given only where an element's atoms differ by 0.05 e or more.", "A Bader charge is not an oxidation state: in a salt it's usually smaller, and in an alloy it also counts how the atoms share the space.", "Our own script averages the atoms' charges, and gives any maximum of the density on a bond between two like atoms of a non-metal or metalloid to those atoms.", "Electrons between the atoms, as in an electride, count as an atom's unless the density has a maximum there.", "The remaining notes are on the crystal's structure and ground state.", "r²SCAN puts the magnetic metals Cr, Fe and Co too low in energy beside many of their compounds, so one that has been made can seem unstable, most of all where that element is among its competing phases."], "values": {"mean_charges_e": {"Y": 1.71, "Co": -1.16, "Si": -0.19}, "charges_of_unlike_sites_e": {"Si1": -0.61, "Si2": 0.03}, "mean_basin_volumes_Å3": {"Y": 14.3, "Co": 15.3, "Si": 15.9}}, "structure": {"cell": {"a": 4.037, "c": 9.49}, "sites": [["Y", "2a", 0, 0, 0], ["Co", "2a", 0, 0, 0.3439], ["Si", "2a", 0, 0, 0.5754], ["Si", "4b", 0, 0.5, 0.2425]], "relaxed_in": "r²SCAN", "starting_structure": "a calculated one from the Alexandria database"}, "ground_state": {"method": "r²SCAN", "program": "our DFT code", "energy_above_hull_meV_per_atom": 7, "magnetic_order": "none"}, "run_times": {"this_property": ["Our DFT code, r²SCAN single point with Bader charges (5 atoms, 1,152 k-points): 15 s on 4 vCPUs (AMD EPYC)."]}}